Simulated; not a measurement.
{"formula": "Fe3RhAl4", "space_group": "P4/mmm", "property": "relaxed structure and formation energy", "method": {"name": "r²SCAN", "program": "dft", "known_error": "On magnetic metals in our tests, it missed measured formation enthalpies by 0.08 eV per atom and volumes by 2% on average. Its competing phases and elements may have used any of our builds. Put on one zero, their energies agreed within 0.13 meV per atom in nine of ten, but about one magnetic run in fifty ended in another state."}, "notes": ["The hull is built from a list of measured and predicted phases of these elements, in the same method. Most of those were relaxed by a learned potential and then loosely by DFT, which in a few left the potential's cell as it was.", "In our tests the cohesive energies of 22 transition metals missed by 0.4 eV per atom on average, and a compound carries its elements' errors in proportion.", "The states at the Fermi level are averaged over about 0.1 eV.", "A label such as Fe1 counts that element's sites, in the structure's order.", "The formation energy is relative to ferromagnetic bcc Fe, fcc Rh and fcc Al.", "Our list of phases has no other structure of this formula, so none was compared.", "r²SCAN puts the magnetic metals Cr, Fe and Co too low in energy beside many of their compounds, so one that has been made can seem unstable, most of all where that element is among its competing phases. In our tests, the formation energies of CoSb, Co₂P, Zr₂Co, HfCo₂, FeGe, FeSi and Cr₃Si lay about 0.1 to 0.2 eV per atom above measured ones, but those of Pt's alloys with Cr or Fe (CrPt₃, FePt, FePt₃ and Fe₃Pt) lay about as far below.", "r²SCAN can give a metal moments that are too large, or that the real one lacks, and can choose the wrong order."], "values": {"formation_energy_eV_per_atom": -0.437, "energy_above_hull_meV_per_atom": 40, "cohesive_energy_eV_per_atom": 4.66, "band_gap_eV": 0.0, "states_at_fermi_level_per_eV_per_atom": 0.26, "unenhanced_sommerfeld_coefficient_mJ_per_K2_per_mol_of_atoms": 0.61, "density_g_per_cm3": 6.14, "volume_Å3_per_atom": 12.8, "magnetic_order": "antiferromagnetic", "kind_of_order_is_decided_in_this_method": true, "net_moment_μB_per_formula_unit": 0.0, "dimensions_of_bonding": 3, "is_polar": false, "nearest_neighbours_Å": {"Rh–Al": 2.55, "Fe–Al": 2.56}, "neighbours": {"Fe1": "8 Al at 2.57 Å and 4 Fe at 2.82 Å [cuboctahedron]", "Fe2": "8 Al (4 at 2.56 and 4 at 2.57 Å) and 4 Fe at 2.82 Å", "Rh": "8 Al at 2.55 Å and 4 Rh at 2.82 Å", "Al1": "8 Fe at 2.57 Å and 4 Al at 2.82 Å", "Al2": "4 Rh at 2.55 Å, 4 Fe at 2.56 Å and 4 Al at 2.82 Å"}, "shortest_distances_of_other_pairs_Å": {"Fe–Rh": 3.18}, "lowest_mixture_of_other_formulas": [{"formula": "Fe2Al", "space_group": "P-3m1", "share_of_atoms": 0.562, "formation_energy_eV_per_atom": -0.227, "structure_is_from": "Alexandria"}, {"formula": "Rh2Al5", "space_group": "P6_3/mmc", "share_of_atoms": 0.438, "formation_energy_eV_per_atom": -0.797, "structure_is_from": "the Materials Project"}], "energy_above_that_mixture_meV_per_atom": 40}, "structure": {"cell": {"a": 2.822, "c": 12.861}, "sites": [["Fe", "1a", 0, 0, 0], ["Fe", "2g", 0, 0, 0.2524], ["Rh", "1b", 0, 0, 0.5], ["Al", "2h", 0.5, 0.5, 0.1263], ["Al", "2h", 0.5, 0.5, 0.3767]], "relaxed_in": "r²SCAN", "before_relaxation": {"source": "a calculated one from the Alexandria database", "space_group": "P4/mmm", "cell": {"a": 2.912, "c": 11.572}, "sites": [["Fe", "1a", 0, 0, 0], ["Fe", "2g", 0, 0, 0.2426], ["Rh", "1b", 0, 0, 0.5], ["Al", "2h", 0.5, 0.5, 0.1231], ["Al", "2h", 0.5, 0.5, 0.3646]]}}, "notes_on_the_results": {"notes": ["A learned potential took the first steps in at least one of the crystal's relaxations, and DFT finished the one that gave this structure. The crystal may be unstable against a distortion of lower symmetry.", "Its electrons could fill whole bands, but these overlap the next by at least 0.87 eV.", "The search for the ground state also went on from the structure and moments of another calculation of this crystal, which had ended lower than its usual starts, and whose times aren't counted here. That calculation began from its own structure, in space group P4/mmm, which may have been a measured one."]}, "run_times": {"relaxation_and_ground_state": ["The learned potential PET-OMat, first guess at the structure, which DFT may not use (8 atoms): 14 s on 4 vCPUs (Intel Xeon).", "r²SCAN single point, 40 runs: from 6 s (8 atoms, 98 k-points, spin-polarised) to 88 s (16 atoms, 256 k-points, spin-polarised, light settings) on 4 vCPUs, summing to 17 min.", "r²SCAN single point, 3 runs (spin-polarised): from 3 s (8 atoms, 512 k-points, light settings) to 4 s (16 atoms, 576 k-points) on one H100 GPU, summing to 10 s.", "r²SCAN single point, 2 runs (16 atoms, 256 k-points, spin-polarised, light settings): 8 to 19 s each on 16 vCPUs (AMD EPYC).", "r²SCAN relaxation, 8 runs (spin-polarised): from 10 s (8 atoms, 507 k-points, 2 steps) to 4.4 min (16 atoms, 486 k-points, 7 steps) on 4 vCPUs, summing to 8.3 min.", "r²SCAN relaxation, 2 runs (16 atoms, spin-polarised): 4 s (200 k-points, 4 steps) and 4 s (243 k-points, 6 steps) on one H100 GPU.", "r²SCAN relaxation, 2 runs (16 atoms, spin-polarised, 7 steps): 12 s (196 k-points) and 26 s (243 k-points) on 16 vCPUs.", "r²SCAN single point, 6 runs (spin-polarised, light settings): from 29 s (8 atoms, 400 k-points) to 7.5 min (16 atoms, 256 k-points) on 4 vCPUs, summing to 16 min.", "r²SCAN relaxation, with its SCF unconverged (16 atoms, 200 k-points, spin-polarised): 17 s on one H100 GPU.", "r²SCAN relaxation, with its SCF unconverged (8 atoms, 507 k-points, spin-polarised, 1 step): 4.0 min on 4 vCPUs (Intel Xeon 6975P-C).", "r²SCAN relaxation (16 atoms, 200 k-points, spin-polarised, 11 steps): 18 min on 16 vCPUs (AMD EPYC).", "r²SCAN relaxation, 2 runs (8 atoms, spin-polarised): 7 s (392 k-points, 2 steps) and 73 s (507 k-points, 8 steps) on one H100 GPU.", "r²SCAN single point with band energies (16 atoms, 486 k-points, bands at 130 k-points, spin-polarised): 82 s on 4 vCPUs (Intel Xeon).", "Together these used 8.4 vCPU-hours and 1.9 min of an H100."]}}